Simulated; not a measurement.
{"conductor": "Mo (bcc)", "space_group": "Im-3m (229)", "shape": "a free-standing wire along [100]", "atoms_in_the_bare_cut's_repeat": "Mo45", "nominal_diameter_nm_at_r²SCAN's_lattice": 1.69, "series": ["The wires of Mo (bcc) along [100]"], "about": "The ballistic conductance counts the channels that are open along the current, with the atoms at rest. It's the most that this perfect periodic structure could pass, with ideal contacts, and isn't a resistivity: a real line conducts far less once it's longer than a mean free path, and roughness can scatter its surface's states most.", "method": "Plane-wave PAW DFT in VASP, in r²SCAN, PBEsol and RPBE, at 450 eV, with the datasets Mo_pv, about 11 Å of vacuum and no dipole correction. The structure is r²SCAN's, and in PBEsol and RPBE it's scaled evenly to that method's own bulk volume, without being relaxed again. The self-consistent run, which gives the work function, has a Gaussian smearing of 0.06 eV, and k-points that span 60 Å or more. In its fixed potential we took the bands and their slopes at 60 k-points in r²SCAN, on a mesh that is 3 times as fine near the Fermi level. Our own script then continued each level linearly across its cell of that mesh, found the chemical potential at 300 K, and averaged the number of open channels over the electrons' energies. The bulk's values are calculated likewise, along the same direction. The nominal diameter and cross-section are those of a cylinder that holds the conductor's atoms at the bulk's mean volume for an atom. The excess energy is at 0 K, over as much of the bulk crystal as its atoms make. 1 fΩ m² is 10⁻¹⁵ Ω m², and one quantum is 77.5 µS.", "structure_found_by": "Of the round cuts of about this diameter through the crystal, we took the one that breaks the fewest bonds for its girth, by a count of bonds and not by DFT. It keeps r²SCAN's bulk lattice along its axis, in the shortest repeat. PBEsol relaxed all its atoms, both as cut and from a shaken start with no symmetry. The shaken one ended no lower, to within 12 meV, so r²SCAN then relaxed the other. Longer repeats and other packings weren't searched, so it needn't be the lowest form, and a real wire might reconstruct or break up. r²SCAN's relaxation has 0.1 eV of smearing, and k-points that span 40 Å or more. With those it also tried a start with parallel moments and one with mixed signs. No moment of 0.1 μB stayed that lowers the cell by 3 meV, so the final runs start with no spin.", "tests": "Our sums gave free electrons' exact conductance within 1% in one, two and three dimensions, but they can miscount at a node or a small gap, usually upwards, unless the mesh there is very fine. Several metals' bulk conductances are within about 1% of those that a second code, our DFT code, gave by another method, and CoSi's and CuAl2's within 3%. A finer mesh moved most tested bulks' by at most about 1%. In six wires, of Cu, Ru, Mo, NiAl, CoSi and NbAs, a cutoff of 600 eV, 5 Å more vacuum or denser k-points in the self-consistent run moved r²SCAN's conductance by at most 1.3%, its excess energy by 0.2% and its work function by 0.09 eV (2%). Two other settings matter more. ", "lab_check": "The conductance hasn't been checked against measurements. The work functions missed our check, on 24 clean faces of ten elements, in films of 1.5 nm or more, against Derry, Kern and Worth's recommended values (as arXiv:1902.07811 quotes them). On average r²SCAN's were 0.28 eV (5.9%) off, PBEsol's 0.20 eV (4.2%) and RPBE's 0.41 eV (8.7%), mostly too low, where our mark was 5%. Their changes between faces were 38 to 43% off, against a mark of 35%, though about 89% had the right sign.", "results": {"r²SCAN": {"ballistic_conductance_along": {"[100]": {"in_quanta_of_2e2_over_h": 30.9, "per_area_of_the_cross_section_per_fOhm_m2": 1.07, "the_bulk's_per_fOhm_m2": 1.23, "over_the_bulk's": 0.867, "quanta_with_the_chemical_potential_shifted_by_eV": {"-0.2": 27.5, "-0.1": 30.5, "+0.1": 30.7, "+0.2": 30.7}, "conductivity_over_the_bulk's_if_all_states_had_one_lifetime": 0.487}}, "density_of_states_at_the_chemical_potential_per_eV_and_atom_of_the_conductor": 0.887, "the_bulk's_density_of_states": 0.543, "work_function_eV": 4.06, "excess_energy_eV_per_atom": 0.762, "excess_energy_per_nominal_surface_J_m2": 3.29}, "PBEsol": {"lengths_scaled_by": 0.992, "ballistic_conductance_along": {"[100]": {"in_quanta_of_2e2_over_h": 33.3, "per_area_of_the_cross_section_per_fOhm_m2": 1.17, "the_bulk's_per_fOhm_m2": 1.31, "over_the_bulk's": 0.892, "quanta_with_the_chemical_potential_shifted_by_eV": {"-0.2": 28.5, "-0.1": 31.5, "+0.1": 32.6, "+0.2": 31.8}, "conductivity_over_the_bulk's_if_all_states_had_one_lifetime": 0.498}}, "density_of_states_at_the_chemical_potential_per_eV_and_atom_of_the_conductor": 0.957, "the_bulk's_density_of_states": 0.584, "work_function_eV": 4.16, "excess_energy_eV_per_atom": 0.776, "excess_energy_per_nominal_surface_J_m2": 3.4}, "RPBE": {"lengths_scaled_by": 1.0062, "ballistic_conductance_along": {"[100]": {"in_quanta_of_2e2_over_h": 31.8, "per_area_of_the_cross_section_per_fOhm_m2": 1.09, "the_bulk's_per_fOhm_m2": 1.25, "over_the_bulk's": 0.872, "quanta_with_the_chemical_potential_shifted_by_eV": {"-0.2": 26.5, "-0.1": 31.1, "+0.1": 31.0, "+0.2": 31.1}, "conductivity_over_the_bulk's_if_all_states_had_one_lifetime": 0.478}}, "density_of_states_at_the_chemical_potential_per_eV_and_atom_of_the_conductor": 0.998, "the_bulk's_density_of_states": 0.602, "work_function_eV": 3.91, "excess_energy_eV_per_atom": 0.67, "excess_energy_per_nominal_surface_J_m2": 2.85}}, "agreement_on_the_conductance_per_area": {"[100]": {"range_across_methods_as_percent_of_their_mean": 9, "it_is": "below the bulk's in every method"}}, "inside_the_wire": {"about": "In r²SCAN. The shares of the conductance along [100] weigh each state by its projections on the atoms' spheres, which favour d orbitals.", "a_bond_joins_atoms_of_the_ideal_cut_within_A": 3.28, "percent_of_the_bulk's_bonds_lost": 16, "mean_change_in_a_bond's_length_percent": -1.3, "widest_distance_across_between_nuclei_A": 15.6, "percent_of_atoms_that_lost_a_bond": 53, "percent_of_the_conductance_on_those": 66}, "structure_in_r²SCAN": {"repeat_A": [[3.1541, 0.0, 0.0]], "currents'_directions": {"[100]": [1.0, 0.0, 0.0]}, "atoms_A": [["Mo", 0.0, 6.775, 11.735], ["Mo", 1.577, 8.989, 11.735], ["Mo", 1.577, 6.775, 13.948], ["Mo", 1.577, 6.775, 9.521], ["Mo", 1.577, 4.561, 11.735], ["Mo", 0.0, 8.991, 13.951], ["Mo", 0.0, 8.991, 9.519], ["Mo", 0.0, 4.559, 13.951], ["Mo", 0.0, 4.559, 9.519], ["Mo", 0.0, 11.232, 11.735], ["Mo", 0.0, 6.775, 16.192], ["Mo", 0.0, 6.775, 7.277], ["Mo", 0.0, 2.318, 11.735], ["Mo", 1.577, 11.203, 13.933], ["Mo", 1.577, 11.203, 9.536], ["Mo", 1.577, 8.974, 16.162], ["Mo", 1.577, 8.974, 7.307], ["Mo", 1.577, 4.576, 16.162], ["Mo", 1.577, 4.576, 7.307], ["Mo", 1.577, 2.347, 13.933], ["Mo", 1.577, 2.347, 9.536], ["Mo", 0.0, 11.234, 16.194], ["Mo", 0.0, 11.234, 7.275], ["Mo", 0.0, 2.316, 16.194], ["Mo", 0.0, 2.316, 7.275], ["Mo", 1.577, 13.334, 11.735], ["Mo", 1.577, 6.775, 18.293], ["Mo", 1.577, 6.775, 5.176], ["Mo", 1.577, 0.216, 11.735], ["Mo", 0.0, 13.399, 13.989], ["Mo", 0.0, 13.399, 9.48], ["Mo", 0.0, 9.03, 18.36], ["Mo", 0.0, 9.03, 5.11], ["Mo", 0.0, 4.52, 18.36], ["Mo", 0.0, 4.52, 5.11], ["Mo", 0.0, 0.151, 13.989], ["Mo", 0.0, 0.151, 9.48], ["Mo", 1.577, 13.321, 15.954], ["Mo", 1.577, 13.321, 7.516], ["Mo", 1.577, 2.557, 18.281], ["Mo", 1.577, 0.229, 15.954], ["Mo", 1.577, 0.229, 7.516], ["Mo", 1.577, 10.993, 18.281], ["Mo", 1.577, 10.993, 5.188], ["Mo", 1.577, 2.557, 5.189]]}, "run_times": ["r²SCAN relaxation of a bulk crystal, in VASP, 2 runs (1 atoms): 13 to 24 s each on 16 vCPUs (AMD EPYC).", "r²SCAN bands of a bulk crystal, in VASP (1 atoms): 185 s on 16 vCPUs (AMD EPYC).", "PBEsol relaxation of a bulk crystal, in VASP, 2 runs (1 atoms): 6 to 12 s each on 16 vCPUs (AMD EPYC).", "PBEsol bands of a bulk crystal, in VASP (1 atoms): 104 s on 16 vCPUs (AMD EPYC).", "RPBE relaxation of a bulk crystal, in VASP, 2 runs (1 atoms): 9 to 10 s each on 16 vCPUs (AMD EPYC).", "RPBE bands of a bulk crystal, in VASP (1 atoms): 79 s on 16 vCPUs (AMD EPYC).", "PBEsol relaxation of a wire, in VASP, 2 runs (45 atoms): 3,620 to 5,189 s each on 32 vCPUs (AMD EPYC).", "r²SCAN relaxation of a wire, in VASP (45 atoms): 4,445 s on 32 vCPUs (AMD EPYC).", "r²SCAN single point of a wire, in VASP, 2 runs (45 atoms): 3,289 to 5,669 s each on 32 vCPUs (AMD EPYC).", "r²SCAN bands of a wire, in VASP (45 atoms): 8,612 s on 32 vCPUs (AMD EPYC).", "r²SCAN single point of a bulk crystal, in VASP (1 atoms): 33 s on 16 vCPUs (AMD EPYC).", "PBEsol bands of a wire, in VASP (45 atoms): 7,858 s on 32 vCPUs (AMD EPYC).", "PBEsol single point of a bulk crystal, in VASP (1 atoms): 22 s on 16 vCPUs (AMD EPYC).", "RPBE bands of a wire, in VASP (45 atoms): 7,290 s on 32 vCPUs (Intel Xeon).", "RPBE single point of a bulk crystal, in VASP (1 atoms): 13 s on 16 vCPUs (AMD EPYC)."]}